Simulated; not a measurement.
{"formula": "C20H22Cl2N2O6PdS2", "space_group": "P-1", "property": "Bader charges", "method": {"name": "r²SCAN+rVV10, with Bader's analysis of the density", "program": "our DFT code", "known_error": "In our tests on over 100 crystals, our DFT code's and VASP's mean charges of an element differed by 0.01 e in the median, and by about 0.3 e at most, in perchlorates, where our DFT code's match a calculation with all the electrons."}, "notes": ["Sites are numbered by element in the order of the structure's list, and are given only where an element's atoms differ by 0.05 e or more.", "A Bader charge is not an oxidation state: in a salt it's usually smaller, and in an alloy it also counts how the atoms share the space.", "Our own script averages the atoms' charges, and gives any maximum of the density on a bond between two like atoms of a non-metal or metalloid to those atoms."], "caution": "The crystal's structure or ground state is in some doubt; see the notes after the results.", "structure": {"cell": {"a": 7.11, "b": 7.35, "c": 11.273, "alpha": 96.18, "beta": 102.74, "gamma": 90.2}, "sites": [["N", "2i", 0.2575, 0.2835, 0.5258], ["H", "2i", 0.0258, 0.8857, 0.777], ["H", "2i", 0.0836, 0.5404, 0.3209], ["H", "2i", 0.1386, 0.3593, 0.7465], ["H", "2i", 0.1383, 0.5709, 0.6773], ["H", "2i", 0.1811, 0.8477, 0.2101], ["H", "2i", 0.1815, 0.9326, 0.533], ["H", "2i", 0.3342, 0.7354, 0.0208], ["H", "2i", 0.3515, 0.774, 0.8701], ["H", "2i", 0.3922, 0.5507, 0.9192], ["H", "2i", 0.4013, 0.631, 0.3247], ["H", "2i", 0.4035, 0.7153, 0.6468], ["Pd", "1a", 0, 0, 0], ["C", "2i", 0.048, 0.1824, 0.1641], ["C", "2i", 0.0655, 0.4867, 0.728], ["C", "2i", 0.254, 0.2222, 0.2125], ["C", "2i", 0.3111, 0.6753, 0.926], ["C", "2i", 0.3203, 0.8959, 0.2665], ["C", "2i", 0.3199, 0.9784, 0.59], ["C", "2i", 0.3776, 0.08, 0.2743], ["C", "2i", 0.3818, 0.1595, 0.5985], ["C", "2i", 0.4411, 0.7744, 0.3301], ["C", "2i", 0.4423, 0.8592, 0.6541], ["O", "2i", 0.0961, 0.2262, 0.4697], ["O", "2i", 0.3198, 0.4382, 0.5227], ["O", "2i", 0.3285, 0.3715, 0.2059], ["S", "2i", 0.0615, 0.6083, 0.8745], ["Cl", "2i", 0.2245, 0.158, 0.9251]], "relaxed_in": "r²SCAN+rVV10", "starting_structure": "a measured one from the Crystallography Open Database"}, "values": {"mean_charges_e": {"N": 0.36, "H": 0.11, "Pd": 0.51, "C": 0.05, "O": -0.73, "S": 0.43, "Cl": -0.58}, "charges_of_unlike_sites_e": {"H1": 0.1, "H2": 0.1, "H3": 0.1, "H4": 0.09, "H5": 0.09, "H6": 0.13, "H7": 0.09, "H8": 0.1, "H9": 0.1, "H10": 0.15, "H11": 0.11, "C1": -0.27, "C2": -0.18, "C3": 1.0, "C4": -0.15, "C5": -0.02, "C6": 0.01, "C7": -0.04, "C8": 0.2, "C9": 0.01, "C10": -0.02, "O1": -0.51, "O2": -0.48, "O3": -1.19}, "mean_basin_volumes_Å3": {"N": 6.8, "H": 5.9, "Pd": 18.5, "C": 10.1, "O": 16.6, "S": 17.6, "Cl": 32.4}}, "ground_state": {"method": "r²SCAN+rVV10", "program": "our DFT code", "energy_above_hull_meV_per_atom": 374, "magnetic_order": "none"}, "notes_on_the_results": {"notes": ["The remaining notes are on the crystal's structure and ground state.", "In our tests on crystals of molecules, so narrow a gap in r²SCAN+rVV10 was typically 25 to 40% narrower than HSE06's."]}, "run_times": {"this_property": ["Our DFT code, r²SCAN+rVV10 single point with Bader charges (55 atoms, 72 k-points): 21 s on 16 vCPUs (AMD EPYC)."]}}